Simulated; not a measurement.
{"material": "amorphous Si₈₃Zr₁₂La₅ oxide", "family": "silicate glasses and oxynitrides", "design": {"base": "Si", "second": "La", "second_percent": 5, "third": "Zr", "third_percent": 12, "fourth": null, "fourth_percent": 0, "nitrogen": 0}, "nominal_atomic_percent": {"La": 1.68, "O": 66.39, "Si": 27.9, "Zr": 4.03}, "method": "One cell of this glass, which learned potentials quenched from the melt and DFT then relaxed. One cell's values scatter about the glass's. Springs kept the hot anions from pairing. So fast a quench leaves more disorder than a real glass has, and the composition may really crystallise or unmix. VASP then calculated the cells in r²SCAN+rVV10 at one k-point, without spin. A cell counts as relaxed if no force is over 0.15 eV/Å. A learned potential proposes how the ions follow a strain or a field, and directions in which it slides are pinned. That can leave one cell's modulus a fifth too high. The moduli are Voigt's averages, an upper bound. Neighbours are counted within 1.32 times the cation's usual distance to its three nearest anions, and their means are over the cations. The mean bond length averages each kind of bond's median. The formation energy is from the elements' crystals and molecules, whose runs had their own cutoff and k-meshes, with no correction. The electrons' responses are plain r²SCAN's. The spectrum is of independent electrons on a finer mesh, with the empty bands raised by HSE06's shift. Tauc's line is fitted where α is 30,000 to 200,000 per cm, and no gap is given where it ends well below the cells' lowest transitions. The index is at 633 nm, from ε∞ in a finite field, with that spectrum's dispersion.", "check_against_measurements": {"summary": "Against measurements on dense films and bulk glasses of oxides and oxynitrides, this method's mean error, and its root-mean-square error in a change, were: density 1% low and 5% (45 cases); Young's modulus 18% low and 21% (29 cases); index 1% high and 3% (34 cases); dielectric constant κ 3% low and 37% (76 cases); Tauc gap 13% low and 23% (31 cases, and 1 with no value). Over amorphous materials of all sorts, they were 1% high and 2% for 50 bond lengths, and 1% high and 13% for 53 coordination numbers. No formation energy or thermal conductivity was compared.", "properties": {"density": {"bar": "met", "least_change_taken_as_resolved": "12%"}, "Young's modulus": {"bar": "missed, with an error in a change of 21% (23% among films), against a bar of 11% and 64% for predicting no change", "least_change_taken_as_resolved": "26%"}, "refractive index": {"bar": "missed, with an error in a change of 4.1% among films, against a bar of 3.5% and 19% for predicting no change", "least_change_taken_as_resolved": "7%"}, "dielectric constant κ": {"bar": "missed, with an error in a change of 37% (45% among films), against a bar of 15% and 90% for predicting no change", "least_change_taken_as_resolved": "45%"}, "Tauc gap": {"bar": "missed, with an error in a change of 23%, against a bar of 9% and 39% for predicting no change", "least_change_taken_as_resolved": "26%"}, "mean bond length": {"bar": "missed, with an error in a change of 2.7% among films, against a bar of 2% and 22% for predicting no change", "least_change_taken_as_resolved": "4%"}, "mean coordination number": {"bar": "missed, with an error in a change of 13% (15% among films), against a bar of 10% and 69% for predicting no change", "least_change_taken_as_resolved": "17%"}}}, "atoms_in_the_cell": {"O": 68, "Si": 29, "Zr": 5}, "density_g_per_cm3": 2.727, "youngs_modulus_gpa": 60.18, "mean_coordination": 4.118, "mean_bond_length_angstrom": 1.686, "formation_energy_ev_per_atom": -3.051, "bulk_modulus_gpa": 30.793, "shear_modulus_gpa": 25.624, "failures": [], "structure_from_the_learned_potential": {"cubic_cell_side_angstrom": 11.385, "positions_angstrom": {"O": [[5.524, 10.526, 10.165], [3.206, 2.811, 3.812], [4.103, 9.268, 3.114], [2.519, 5.123, 2.703], [3.731, 6.135, 8.96], [2.884, 8.319, 10.156], [5.89, 10.491, 1.722], [9.761, 9.95, 6.634], [6.237, 1.64, 6.139], [9.079, 0.523, 4.79], [2.595, 7.984, 7.555], [3.272, 11.273, 1.664], [10.781, 6.042, 4.036], [8.675, 5.301, 2.44], [9.423, 1.112, 9.577], [3.792, 7.915, 5.285], [4.886, 0.329, 3.722], [2.753, 7.322, 1.211], [1.047, 5.483, 5.862], [8.278, 9.923, 2.938], [0.032, 0.561, 5.739], [10.584, 9.847, 4.214], [6.196, 8.083, 4.419], [0.543, 8.126, 0.192], [1.654, 4.653, 8.185], [6.829, 7.995, 10.557], [9.461, 6.102, 10.864], [0.531, 1.742, 0.62], [7.596, 0.946, 2.639], [9.44, 7.812, 8.397], [1.234, 7.936, 5.17], [5.307, 3.234, 10.994], [10.352, 7.351, 6.136], [2.42, 10.117, 6.119], [10.298, 3.812, 0.767], [6.442, 3.404, 1.921], [3.608, 1.024, 10.277], [9.538, 7.807, 2.746], [0.785, 3.265, 2.659], [8.311, 2.94, 4.165], [5.618, 4.022, 4.832], [7.81, 4.136, 11.21], [10.719, 9.932, 1.666], [3.891, 10.939, 8.155], [7.162, 1.588, 11.337], [5.957, 6.145, 6.25], [2.991, 3.886, 10.208], [8.025, 2.584, 7.959], [4.593, 6.688, 3.004], [10.653, 2.28, 7.6], [5.068, 8.414, 8.622], [8.04, 6.225, 4.578], [4.263, 5.25, 0.792], [9.796, 3.786, 9.563], [3.539, 4.645, 6.305], [5.705, 3.772, 7.509], [1.606, 6.06, 10.484], [9.997, 9.458, 10.579], [1.373, 2.918, 6.244], [1.043, 10.612, 11.093], [8.127, 10.625, 0.506], [3.047, 2.928, 1.212], [5.92, 1.267, 8.761], [7.847, 8.125, 6.401], [1.53, 0.732, 7.763], [3.469, 1.143, 6.134], [7.561, 9.792, 8.986], [10.056, 1.795, 2.558]], "Si": [[4.506, 10.721, 2.526], [8.805, 1.527, 3.552], [2.488, 8.506, 6.023], [11.265, 9.609, 0.168], [2.373, 3.503, 2.663], [9.378, 4.489, 10.984], [1.939, 4.39, 6.616], [6.2, 9.106, 9.567], [5.179, 4.698, 6.272], [0.535, 1.652, 6.842], [6.481, 2.315, 7.558], [11.068, 2.664, 1.618], [6.989, 7.157, 5.478], [4.657, 8.025, 3.938], [3.925, 3.81, 0.124], [9.483, 2.461, 8.693], [9.376, 8.379, 6.909], [7.438, 10.876, 1.935], [2.809, 0.013, 7.042], [10.215, 10.915, 5.383], [9.326, 6.375, 3.42], [3.603, 7.754, 8.804], [3.519, 6.116, 1.936], [0.18, 6.705, 5.304], [2.485, 5.191, 9.435], [1.945, 7.481, 11.2], [4.686, 0.312, 9.344], [6.734, 3.065, 0.343], [9.801, 9.398, 2.872]], "Zr": [[7.205, 4.323, 3.441], [2.183, 0.718, 0.259], [4.679, 1.876, 4.832], [7.852, 0.126, 10.186], [8.843, 7.882, 10.218]]}}, "structure_relaxed_by_dft": {"cubic_cell_side_angstrom": 11.283, "positions_angstrom": {"O": [[5.507, 10.428, 10.184], [3.284, 2.666, 3.768], [3.808, 9.122, 3.138], [2.366, 4.944, 2.737], [3.614, 6.061, 8.88], [2.806, 8.167, 10.214], [5.732, 10.26, 1.83], [9.782, 9.809, 6.582], [6.399, 1.619, 6.06], [9.015, 0.457, 4.768], [2.524, 8.054, 7.62], [3.193, 11.237, 1.756], [10.703, 6.23, 3.933], [8.678, 5.221, 2.352], [9.504, 1.181, 9.524], [3.703, 7.771, 5.349], [4.792, 0.138, 3.895], [2.257, 7.143, 1.285], [1.081, 5.468, 5.683], [8.197, 9.802, 3.005], [0.107, 0.503, 5.611], [10.516, 9.676, 4.112], [6.034, 8.039, 4.326], [0.228, 8.104, 11.163], [1.599, 4.549, 8.009], [6.952, 7.994, 10.475], [9.483, 6.04, 10.871], [0.472, 1.618, 0.535], [7.381, 0.882, 2.723], [9.302, 7.81, 8.445], [1.146, 8.018, 5.275], [5.287, 3.306, 10.878], [10.231, 7.153, 6.238], [2.545, 10.13, 6.056], [10.281, 3.739, 0.804], [6.447, 3.328, 1.87], [3.697, 1.112, 10.253], [9.451, 7.766, 2.383], [0.79, 2.945, 2.704], [8.298, 2.91, 4.129], [5.625, 3.977, 4.741], [7.827, 4.046, 11.047], [10.644, 9.951, 1.558], [3.871, 10.826, 8.206], [7.136, 1.512, 11.185], [5.958, 6.101, 6.145], [2.881, 3.811, 10.092], [8.017, 2.658, 7.958], [4.333, 6.61, 2.977], [10.578, 2.296, 7.416], [5.029, 8.296, 8.679], [7.977, 6.315, 4.384], [4.022, 5.261, 0.747], [9.889, 3.822, 9.463], [3.537, 4.631, 6.178], [5.672, 3.728, 7.402], [1.393, 5.958, 10.29], [9.832, 9.778, 10.348], [1.392, 2.882, 6.014], [1.184, 10.489, 10.904], [7.99, 10.426, 0.609], [3.016, 2.855, 1.182], [5.909, 1.278, 8.662], [7.778, 8.094, 6.322], [1.545, 0.786, 7.68], [3.633, 1.283, 6.286], [7.443, 9.854, 8.788], [9.865, 1.629, 2.447]], "Si": [[4.352, 10.553, 2.626], [8.675, 1.45, 3.54], [2.463, 8.517, 6.069], [11.139, 9.713, 0.023], [2.353, 3.325, 2.679], [9.398, 4.428, 10.902], [1.94, 4.348, 6.44], [6.204, 9.068, 9.503], [5.169, 4.664, 6.171], [0.564, 1.643, 6.686], [6.509, 2.303, 7.5], [10.952, 2.5, 1.601], [6.92, 7.162, 5.356], [4.465, 7.909, 3.941], [3.855, 3.783, 0.086], [9.505, 2.503, 8.604], [9.288, 8.282, 6.915], [7.268, 10.699, 2.013], [2.885, 0.092, 7.049], [10.181, 10.75, 5.3], [9.264, 6.408, 3.235], [3.538, 7.692, 8.833], [3.234, 6.031, 1.938], [0.17, 6.719, 5.288], [2.358, 5.102, 9.297], [1.671, 7.36, 11.066], [4.743, 0.332, 9.329], [6.722, 3.0, 0.281], [9.725, 9.338, 2.739]], "Zr": [[7.202, 4.285, 3.364], [2.231, 0.753, 0.258], [4.785, 1.812, 4.83], [8.035, 0.036, 10.137], [8.946, 7.853, 10.32]]}}, "run_times": ["melt and quench on the learned potential PET-MAD-S 1.6 (with VASP's single points, to correct its pressure), 6 runs (101 to 102 atoms): 4,883 to 7,198 s each on 4 vCPUs (AMD EPYC).", "r²SCAN+rVV10 relaxation in VASP, 6 runs (101 to 102 atoms): 297 to 845 s each on 16 vCPUs (AMD EPYC, Intel Xeon).", "r²SCAN response to a field in VASP, 4 runs (101 atoms): 1,701 to 4,045 s each on 16 vCPUs (AMD EPYC, Intel Xeon).", "r²SCAN+rVV10 force constants in VASP, 4 runs (101 atoms): 535 to 880 s each on 16 vCPUs (AMD EPYC, Intel Xeon).", "r²SCAN+rVV10 elastic constants in VASP, 6 runs (101 to 102 atoms): 636 to 2,030 s each on 16 vCPUs (AMD EPYC, Intel Xeon).", "HSE06 levels in VASP, 4 runs (101 atoms): 167 to 270 s each on 16 vCPUs (AMD EPYC, Intel Xeon).", "r²SCAN optical spectrum in VASP, 4 runs (101 atoms): 544 to 1,082 s each on 16 vCPUs (AMD EPYC, Intel Xeon).", "r²SCAN response to a field in VASP (again, by damped steps, as the Born charges had missed their sum rule) (101 atoms): 1,112 s on 16 vCPUs (Intel Xeon)."]}